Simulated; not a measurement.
{"formula": "Fe4CoAl5", "space_group": "P4/mmm", "property": "relaxed structure and formation energy", "method": {"name": "r²SCAN", "program": "dft", "known_error": "On magnetic metals in our tests, it missed measured formation enthalpies by 0.08 eV per atom and volumes by 2% on average. Its competing phases and elements may have used one too. Put on one zero, their energies agreed within 0.13 meV per atom in nine of ten, but about one magnetic run in fifty ended in another state."}, "notes": ["A learned potential took the relaxation's first steps, and DFT finished it. No distortion of lower symmetry was looked for, except any that an order of spins or orbitals brings, so the crystal may be unstable against one.", "The hull is built from a list of measured and predicted phases of these elements, in the same method. Most of those were relaxed by a learned potential and then loosely by DFT, which in a few left the potential's cell as it was.", "In our tests the cohesive energies of 22 transition metals missed by 0.4 eV per atom on average, and a compound carries its elements' errors in proportion.", "The states at the Fermi level are averaged over about 0.1 eV.", "A label such as Fe1 counts that element's sites, in the structure's order.", "The formation energy is relative to ferromagnetic bcc Fe, ferromagnetic fcc Co (lower in r²SCAN than its usual form) and fcc Al.", "Our list of phases has no other structure of this formula, so none was compared.", "r²SCAN puts the magnetic metals Cr, Fe and Co too low in energy beside many of their compounds, so one that has been made can seem unstable, most of all where that element is among its competing phases. In our tests, the formation energies of CoSb, Co₂P, Zr₂Co, HfCo₂, FeGe, FeSi and Cr₃Si lay about 0.1 to 0.2 eV per atom above measured ones, but those of Pt's alloys with Cr or Fe (CrPt₃, FePt, FePt₃ and Fe₃Pt) lay about as far below.", "r²SCAN can give a metal moments that are too large, or that the real one lacks, and can choose the wrong order."], "structure": {"cell": {"a": 2.756, "c": 16.216}, "sites": [["Fe", "2g", 0, 0, 0.1924], ["Fe", "2g", 0, 0, 0.3973], ["Co", "1a", 0, 0, 0], ["Al", "1d", 0.5, 0.5, 0.5], ["Al", "2h", 0.5, 0.5, 0.0905], ["Al", "2h", 0.5, 0.5, 0.2947]], "relaxed_in": "r²SCAN", "before_relaxation": {"source": "a calculated one from the Alexandria database", "space_group": "P4/mmm", "cell": {"a": 2.867, "c": 14.354}, "sites": [["Fe", "2g", 0, 0, 0.1998], ["Fe", "2g", 0, 0, 0.3994], ["Co", "1a", 0, 0, 0], ["Al", "1d", 0.5, 0.5, 0.5], ["Al", "2h", 0.5, 0.5, 0.1], ["Al", "2h", 0.5, 0.5, 0.299]]}}, "values": {"formation_energy_eV_per_atom": -0.288, "energy_above_hull_meV_per_atom": 15, "cohesive_energy_eV_per_atom": 4.42, "band_gap_eV": 0.0, "states_at_fermi_level_per_eV_per_atom": 0.22, "unenhanced_sommerfeld_coefficient_mJ_per_K2_per_mol_of_atoms": 0.52, "density_g_per_cm3": 5.63, "volume_Å3_per_atom": 12.31, "magnetic_order": "antiferromagnetic", "kind_of_order_is_decided_in_this_method": true, "net_moment_μB_per_formula_unit": 0.0, "dimensions_of_bonding": 3, "is_polar": false, "nearest_neighbours_Å": {"Co–Al": 2.44, "Fe–Al": 2.56}, "neighbours": {"Fe1": "8 Al at 2.56 Å and 4 Fe at 2.76 Å", "Fe2": "8 Al at 2.56 Å and 4 Fe at 2.76 Å [cuboctahedron]", "Co": "8 Al at 2.44 Å and 4 Co at 2.76 Å", "Al1": "8 Fe at 2.56 Å and 4 Al at 2.76 Å [cuboctahedron]", "Al2": "4 Co at 2.44 Å, 4 Fe at 2.56 Å and 4 Al at 2.76 Å", "Al3": "8 Fe at 2.56 Å and 4 Al at 2.76 Å [cuboctahedron]"}, "shortest_distances_of_other_pairs_Å": {"Fe–Co": 3.12}, "lowest_mixture_of_other_formulas": [{"formula": "Fe3Al4", "space_group": "C2/m", "share_of_atoms": 0.56, "formation_energy_eV_per_atom": -0.251, "structure_is_by_analogy": true}, {"formula": "Fe2Al", "space_group": "P-3m1", "share_of_atoms": 0.24, "formation_energy_eV_per_atom": -0.227, "structure_is_from": "Alexandria"}, {"formula": "CoAl", "space_group": "Pm-3m", "share_of_atoms": 0.2, "formation_energy_eV_per_atom": -0.537, "structure_is_from": "the Materials Project"}], "energy_above_that_mixture_meV_per_atom": 15}, "notes_on_the_results": {"notes": ["Its electrons could fill whole bands, but these overlap the next by at least 0.89 eV."]}, "run_times": {"relaxation_and_ground_state": ["The learned potential PET-OMat, first guess at the structure, which DFT may not use (10 atoms): 14 s on 4 vCPUs (Intel Xeon).", "r²SCAN single point, 5 runs (spin-polarised): from 28 s (20 atoms, 200 k-points, light settings) to 4.4 min (10 atoms, 288 k-points, light settings) on 4 vCPUs, summing to 10 min.", "r²SCAN single point, 2 runs (20 atoms, spin-polarised, light settings): 13 s (144 k-points) and 40 s (196 k-points) on 16 vCPUs.", "r²SCAN relaxation, 2 runs (10 atoms, spin-polarised): 19 s (324 k-points, 7 steps) and 19 s (784 k-points, 6 steps) on 16 vCPUs.", "r²SCAN relaxation, 8 runs (spin-polarised): from 26 s (10 atoms, 392 k-points, 5 steps) to 3.1 min (20 atoms, 168 k-points, 9 steps) on 4 vCPUs, summing to 12 min.", "r²SCAN relaxation (20 atoms, 196 k-points, spin-polarised, 7 steps): 5 s on one H100 GPU.", "r²SCAN single point, 44 runs: from 8 s (10 atoms, 324 k-points, light settings) to 69 s (10 atoms, 784 k-points, spin-polarised) on 4 vCPUs, summing to 23 min.", "r²SCAN single point, 3 runs (20 atoms, spin-polarised, light settings): from 9 s (162 k-points) to 16 s (200 k-points) on 16 vCPUs, summing to 37 s.", "r²SCAN relaxation (20 atoms, 200 k-points, spin-polarised, 9 steps): 38 s on one H100 GPU.", "r²SCAN single point with band energies (20 atoms, 507 k-points, bands at 111 k-points, spin-polarised): 19 s on 16 vCPUs (AMD EPYC).", "Together these used 3.7 vCPU-hours and 43 s of an H100."]}}